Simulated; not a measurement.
{"fragment": "CH3CH2I", "formula": "C2H5I", "covered_by": "CH2CHCH2*, 3 in the cell, or 2.7 a nm²", "face": "Mo(110)", "about": "Part of a network of reactions for the thermal atomic layer deposition of Mo on itself. The slab was cut from the crystal at rev-vdW-DF2's lattice (a = 3.149 Å), and is 6.7 Å thick, with its lowest 50% of atoms held. In rev-vdW-DF2's tests of this slab with Cl, CO and an adatom, a finer k-mesh than the energies' moved an energy of adsorption by up to 0.03 eV (1.5%), a wider cell (where the site was the same) by 0.02 eV (0.8%), and more held layers by 0.02 eV (0.9%), where the percentages are of those energies' mean size. ", "method": "Plane-wave PAW DFT in our DFT code. rev-vdW-DF2 made the structures and vibrations, from starts that learned potentials proposed, and r²SCAN+rVV10, optB88-vdW and RPBE are single points on those structures. optB88-vdW is close kin to rev-vdW-DF2, so their agreement shows little. RPBE has no dispersion, so it binds large fragments too weakly, to the slab and to each other. A star marks what is adsorbed. Energies are electronic, with no zero-point energy unless they say so. PET-MAD ran with D3 dispersion. The slab is Mo64, with its lowest 32 atoms held, in a cell of 1.12 nm² by 25 Å, with a dipole correction. Its k-mesh is 2×2 shifted for structures and 3×3 for energies, which are extrapolated from a Gaussian smearing of 0.2 eV. Each energy had a search for lower electronic states. rev-vdW-DF2's also tested for a magnet, and the other methods have spin only where it found one. In a bond or a structure the slab's atoms are marked (s) and the layer's (l), and z is from the slab's highest atom under the layer alone. Atoms count as bonded within 1.22 times the sum of their covalent radii plus 0.1 Å, and hollows of different stacking aren't told apart. Wavenumbers are with the slab held still, so by the reduced mass the stretch of a bond to one of its atoms is too low, by up to about half where that atom is much the lighter. The layer is held still too, so the stretch of a heavy atom's bond to one of its light atoms can be several times too low. The layer's copies are spectators, and whatever the equation names is added to them. Every structure has that same count, which stay whole on the slab but are arranged anew, and its energy is taken against the layer alone, as its own search arranged it, which needn't be the lowest way. What is added can squeeze the spectators into the rest of a small cell, which can cost more than on a wide face at this coverage. Only a metal atom that is added, bare or in a complex, may bond to spectators, and not if one of its ligands is their like. Any other bond to one counts as another species, and so as another step. Whether such a layer would form, or last at a process's temperature, isn't tested here.", "the_layer_alone_in_rev-vdW-DF2": {"copies_by_their_bonds": {"C to 1 Mo; C to 2 Mo; C to 3 Mo; H to 1 Mo (×2)": 2, "C to 1 Mo; C to 3 Mo (×2); H to 1 Mo (×2)": 1}}, "known_errors": ["Against 9 binding energies of H, O and small molecules on Ru, Rh and Ir, derived from measurements, the mean absolute error was 0.33 eV (29% of the mean size) in rev-vdW-DF2, 0.49 (43%) in r²SCAN+rVV10, 0.33 (29%) in optB88-vdW and 0.29 (25%) in RPBE. In rev-vdW-DF2, all of them were too strong. RPBE's error is mostly that of NH₃ and two alkanes, which it binds too weakly or not at all. In rev-vdW-DF2, 7 differences between them of over 0.2 eV (0.61 on average) were 25% off, and 100% had the right sign. So rev-vdW-DF2 missed our pass mark (0.2 eV and 25%, with differences under 50% off and 85% right in sign). Trends between faces are barely tested. No measured case had a halogen, a precursor or a large ligand, or was on Mo or a compound.", "That check is of clean faces. Among spectators only two values were checked, water's binding among O on Ru and CO's barrier to burning among O on Rh (with 0.44 of a layer, against the measured 0.5), and the mean absolute error was 0.18 eV (20% of the mean size) in rev-vdW-DF2, 0.33 (37%) in r²SCAN+rVV10, 0.18 (21%) in optB88-vdW and 0.27 (30%) in RPBE. These are too few for a pass.", "A lower arrangement may exist. A fragment that is no step's reactant has seldom had such a start.", "Of 161 random states and tops on covered faces, a search twice as long from another seed found one lower by over 0.1 eV for 29 (18%), by 1.12 eV at most, and only a higher one for 25. It found one for 1 of the 2 that had none.", "In 14 random cases with no spin in the narrower cells, VASP's r²SCAN+rVV10 gave the saddles' heights over their two ends within 0.008 eV of this program's on average (1.0% of their mean size), and 0.04 eV at worst."], "search": "The learned potential PET-MAD relaxed 56 starts, and then 32 changes to the lowest. Another learned potential relaxed the lowest again. DFT relaxed 5 of the proposed structures.", "reaction": "CH3CH2I(g) → CH3CH2I*", "its_energy_eV": {"covered": {"rev-vdW-DF2": -1.1, "r²SCAN+rVV10": -1.2, "optB88-vdW": -1.15, "RPBE": -0.14, "range": "1.06 eV, 118% of their mean size (0.10 eV without RPBE)", "signs": "agree"}, "clean": {"rev-vdW-DF2": -1.41, "r²SCAN+rVV10": -1.55, "optB88-vdW": -1.41, "RPBE": -0.56}}, "rise_from_the_clean_face_eV": {"rev-vdW-DF2": 0.31, "r²SCAN+rVV10": 0.36, "optB88-vdW": 0.26, "RPBE": 0.41, "range": "0.15 eV, 45% of their mean size (0.10 eV without RPBE)", "signs": "agree"}, "in_rev-vdW-DF2": {"bonded": "I to 3 Mo", "bonded_on_the_clean_face": "I to 2 Mo", "bonds_to_the_slab_Å": {"I8–Mo(s)": [2.82, 2.92, 3.21]}, "own_bonds_Å": {"C1–H2": 1.11, "C1–H3": 1.1, "C1–H4": 1.1, "C1–C5": 1.5, "C5–H6": 1.09, "C5–H7": 1.1, "C5–I8": 2.42}, "bader_charge_e": -0.25, "bader_charges_e": {"C1": 0.04, "H2": 0.01, "H3": -0.0, "H4": -0.0, "C5": -0.14, "H6": 0.02, "H7": 0.01, "I8": -0.17}, "work_function_eV": {"the_layer_alone": 3.64, "with_it": 3.38}, "wavenumbers_cm-1": "49 49 69 82 100 134 173 222 289 639 851 889 1004 1065 1190 1355 1414 1431 1434 2901 2958 2991 2993 3069", "to_the_nearest_spectators_Å": ["H3–H(l) 2.21", "I8–H(l) 2.92", "I8–H(l) 3.00"], "structure_Å": "C1 0.00 0.00 4.66; H2 0.69 0.00 5.53; H3 0.45 0.65 3.90; H4 -0.94 0.47 5.00; C5 -0.22 -1.40 4.16; H6 0.65 -1.88 3.70; H7 -0.72 -2.07 4.87; I8 -1.82 -1.46 2.35; Mo(s) -0.81 -2.47 -0.08; Mo(s) -1.80 0.15 -0.09; Mo(s) -3.58 -2.45 -0.15; H(l) 1.33 -0.15 2.03; H(l) -1.27 1.41 2.41; H(l) -4.02 -3.51 2.31"}, "run_times": ["a search for a fragment's layers with the learned potential PET-MAD (128 atoms): 2,305 s on 16 vCPUs (AMD EPYC).", "anneals by molecular dynamics, and relaxations with a learned potential, and not DFT (88 atoms): 115 s on one shared H100.", "relaxations with a learned potential, and not DFT, 2 runs (88 to 96 atoms): 1 to 2 s each on one shared H100.", "rev-vdW-DF2 relaxation of a slab in our DFT code, 9 runs (88 to 96 atoms): 65 to 372 s each on 16 vCPUs (AMD EPYC).", "rev-vdW-DF2 single point on a slab in our DFT code, with a search for lower electronic states, 3 runs (88 to 96 atoms): 36 to 341 s each on 16 vCPUs (AMD EPYC).", "a search for a fragment's poses with the learned potential PET-MAD (72 atoms): 280 s on 16 vCPUs (AMD EPYC).", "a search for a fragment's poses among spectators with the learned potential PET-MAD (96 atoms): 232 s on 16 vCPUs (AMD EPYC).", "r²SCAN+rVV10 single point on a slab in our DFT code, with a search for lower electronic states, 2 runs (88 to 96 atoms): 230 to 232 s each on 16 vCPUs (AMD EPYC).", "optB88-vdW single point on a slab in our DFT code, with a search for lower electronic states, 2 runs (88 to 96 atoms): 41 to 83 s each on 16 vCPUs (AMD EPYC).", "RPBE single point on a slab in our DFT code, with a search for lower electronic states, 2 runs (88 to 96 atoms): 42 to 61 s each on 16 vCPUs (AMD EPYC).", "rev-vdW-DF2 force constants of an adsorbate by finite differences in our DFT code, 2 runs (96 atoms): 341 to 444 s each on 16 vCPUs (AMD EPYC)."]}